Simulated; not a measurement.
{"formula": "C8H6BrN3O2", "space_group": "P-1", "property": "effective masses", "method": {"name": "r²SCAN+rVV10 without spin–orbit coupling or phonons, as the bare bands' conductivity masses, averaged over each edge's carriers at 300 K", "program": "The DFT code and BoltzTraP2 26.3.1"}, "notes": ["A carrier's mass is the harmonic mean over directions.", "The distance to the next band is the least at one k-point, among the states within 0.1 eV of the edge.", "Values are capped at 50 mₑ. A heavier mass is only rough, and the interpolation's noise can make it far too light.", "Coordinates of k are in the reciprocal axes of the conventional cell.", "The remaining notes are on the crystal's structure and ground state.", "In a crystal of molecules, the gap in r²SCAN+rVV10 was typically 35 to 45% narrower than by G₀W₀ in our tests."], "values": {"electron_mass_mₑ": 4.4, "electron_masses_by_direction_mₑ": {"at 18° from b": 2.1, "at 19° from the normal to the bc plane": 5.1, "normal to the ab plane": "over 50"}, "electron_density_of_states_mass_mₑ": 5.4, "effective_density_of_conduction_states_at_300_K_per_cm3": 3.1e+20, "conduction_bottom_at": "zone-boundary point k = (0, 0.5, 0.5)", "distance_to_the_next_conduction_band_eV": 0.24, "hole_mass_mₑ": 3.3, "hole_masses_by_direction_mₑ": {"at 12° from c": 2.1, "at 13° from the normal to the bc plane": 2.5, "at 3° from the normal to the ac plane": 21}, "hole_density_of_states_mass_mₑ": 3.3, "effective_density_of_valence_states_at_300_K_per_cm3": 1.5e+20, "valence_top_at": "zone-boundary point k = (0.5, 0, 0)", "distance_to_the_next_valence_band_eV": 0.17}, "structure": {"cell": {"a": 4.651, "b": 9.473, "c": 9.655, "alpha": 82.43, "beta": 87.23, "gamma": 91.98}, "sites": [["C", "2i", 0.0151, 0.2541, 0.4889], ["C", "2i", 0.066, 0.5749, 0.7546], ["C", "2i", 0.0981, 0.0258, 0.8372], ["C", "2i", 0.1367, 0.3211, 0.2498], ["C", "2i", 0.165, 0.0842, 0.6884], ["C", "2i", 0.1897, 0.6402, 0.5252], ["C", "2i", 0.1852, 0.2313, 0.3732], ["C", "2i", 0.2299, 0.739, 0.2996], ["H", "2i", 0.1287, 1.0075, 0.145], ["H", "2i", 0.0975, 0.5048, 0.8503], ["H", "2i", 0.1367, 0.1088, 0.9032], ["H", "2i", 0.2359, 0.937, 0.8645], ["H", "2i", 0.3447, 0.1503, 0.3774], ["H", "2i", 0.4941, 0.5704, 0.3747], ["O", "2i", 0.3087, 0.7632, 0.1769], ["O", "2i", 0.3585, 0.0452, 0.6154], ["N", "2i", 0.0081, 0.807, 0.3708], ["N", "2i", 0.2322, 0.5552, 0.6414], ["N", "2i", 0.3339, 0.6392, 0.3984], ["Br", "2i", 0.3545, 0.3031, 0.0826]], "relaxed_in": "r²SCAN+rVV10", "starting_structure": "a measured one from the Crystallography Open Database"}, "ground_state": {"method": "r²SCAN+rVV10", "program": "dft", "energy_above_hull_meV_per_atom": 235, "magnetic_order": "none"}, "notes_on_the_results": {"notes": ["Electrons, whose edge lies at the zone-boundary point k = (0, 0.5, 0.5): 2.10 mₑ at 18° from b, 5.14 at 19° from the normal to the bc plane and 120 normal to the ab plane, with a harmonic mean of 4.41. Their density-of-states mass, with all bands and valleys, is 5.39 mₑ. At the edge's own wavevector, the next band lies 0.24 eV higher. Among the states within 0.1 eV of the edge, that vertical distance is no smaller.", "The remaining notes are on the crystal's structure and ground state.", "Its volume ends 7% smaller than in the measured structure from which it began. The calculation leaves out thermal and zero-point expansion."], "on_the_method": {"known_error": "We have no test on crystals of molecules or on bands as narrow as its electrons' and holes', whose masses depend strongly on the functional, and whose real carriers often hop as small polarons."}}, "run_times": {"this_property": ["r²SCAN+rVV10 single point with band energies, 5 runs (40 atoms, 24 k-points): from 8 s (bands at 1 k-point) to 43 s (bands at 320 k-points) on 16 vCPUs (Intel Xeon), summing to 2.3 min.", "BoltzTraP2, band interpolation and Boltzmann transport (40 atoms, 4 bands, 330 irreducible k-points): 3 s on 4 vCPUs (AMD EPYC).", "Together these used 37 vCPU-minutes."]}}